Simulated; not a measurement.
{"formula": "Ru2AlB2", "space_group": "I4/mmm", "property": "orbital make-up of the electronic states", "method": {"name": "r²SCAN, with Löwdin's projections of the states", "program": "our DFT code", "known_error": "In our tests on 61 crystals, our DFT code and VASP agreed within 0.05 eV on a centre and 1 point on a share nine times in ten, but another choice of orbitals often changes a share by 10 to 60% of itself, and typically moves a centre by 0.1 eV, or by 0.3 for an early metal's d and 0.7 for a metal's p."}, "notes": ["Our DFT code projects the states on free atoms' orbitals, made orthogonal by Löwdin's method, and our own script averages over energy, so counts and shares are approximate.", "A shell's centre is the mean energy of the middle 80% of its filled states, over all its element's atoms, and its marks are the means around their 10% and 90% points. Its count includes its share of the bonds, so a formally empty shell has one too.", "Energies are from the Fermi level, and states are counted down to −12 eV, or −17 for Al 3p and B 2p. A shell may have gaps between its marks, so its centre is a mean and needn't be a level. Weight in a distant band can pull a mark far out, and the centre too.", "Densities of states are of both spins, and are converged to about 5%, except beside narrow peaks and in dips. Those at the Fermi level are averaged over about 0.1 eV, so beside a steep edge they take in its tail.", "The rest of the states lies in shells that aren't named, such as most elements' outer s, or in no orbital, as between the atoms. Most metals' empty p shells aren't projected on, so their neighbours' counts and shares take in part of that weight."], "values": {"filled_shells": {"Ru 4d": {"electrons_per_atom": 7.3, "centre_eV": -2.66, "lower_mark_eV": -5.7, "upper_mark_eV": -0.6}, "Al 3p": {"electrons_per_atom": 2.0, "centre_eV": -3.37, "lower_mark_eV": -7.0, "upper_mark_eV": -0.8}, "B 2p": {"electrons_per_atom": 2.2, "centre_eV": -4.33, "lower_mark_eV": -9.3, "upper_mark_eV": -1.0}}, "states_at_the_fermi_level_per_eV_per_atom": 0.27, "mean_states_per_eV_per_atom_in_ranges_from_the_fermi_level": {"−1.5 to 0 eV": 0.75, "−0.3 to 0 eV": 0.42, "0 to 0.3 eV": 0.26, "0 to 1.5 eV": 0.13}, "shares_at_the_fermi_level_percent": {"Ru 4d": 78, "B 2p": 8, "Al 3p": 8, "the rest": 6}, "states_at_the_fermi_level_per_eV_per_atom_of_its_element": {"Ru 4d": 0.53, "Al 3p": 0.11, "B 2p": 0.058}}, "structure": {"cell": {"a": 2.89, "c": 12.815}, "sites": [["Ru", "4e", 0, 0, 0.3774], ["Al", "2a", 0, 0, 0], ["B", "4d", 0, 0.5, 0.25]], "relaxed_in": "r²SCAN", "starting_structure": "a calculated one from the Alexandria database"}, "ground_state": {"method": "r²SCAN", "program": "our DFT code", "energy_above_hull_meV_per_atom": 96, "magnetic_order": "none"}, "notes_on_the_results": {"notes": ["Within 1.5 eV of the Fermi level the density of states, per eV and atom and averaged over about 0.1 eV, is highest (0.96) at −0.45 eV. Within 1.5 eV of the Fermi level it is lowest (0.034) at the upper end of that range."]}, "run_times": {"this_property": ["Our DFT code, r²SCAN single point with density of states (5 atoms, 13×13×13 k-mesh, 23×23×23 k-mesh for the density of states): 12 s on 16 vCPUs (Intel Xeon)."]}}